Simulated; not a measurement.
{"material": "amorphous Hf₀.₈Mg₀.₂O₁.₁N₀.₄₇ on 4H-SiC", "family": "amorphous insulators on GaN and silicon carbide", "design": {"channel": "4H-SiC", "host": "Hf", "guest": "Mg", "share": 0.2, "nitrogen": 0.3}, "what": "one periodic stack of amorphous Hf₀.₈Mg₀.₂O₁.₁N₀.₄₇ and 4H-SiC(0001), with two interfaces", "formula": "Hf32Mg8C120H24N22O51Si120", "method": "Quenched from the melt with the learned potential PET-MAD, and partly relaxed in r²SCAN with the channel's inner planes held. The barriers use this stack's line-up, HSE06 edges for the channel, and dielectric-dependent PBE0 edges for the vibrating glass. The channel is two mirrored halves, whose backs are capped with hydrogen and face each other across a gap.", "check_against_measurements": {"summary": "Barriers for holes were compared with 18 photoemission values from three groups, mostly of simple oxides on GaN. A change of insulator within one group's values was 0.63 eV off, against 1.03 eV for predicting no change, but among the metal oxides alone it was hardly better than predicting no change. Barriers for electrons failed the same check (1.6 eV off, no better than no change), and oxynitrides, the interface's own dipole and the other properties are unchecked.", "properties": {"barrier for holes": {"bar": "missed, with an error in a change of 0.63 eV, where 0.5 was allowed and predicting no change gives 1.03", "least_change_taken_as_resolved": "0.65 eV"}}, "failed": {"barrier for electrons": "an error in a change of 1.63 eV, against a bar of 0.50 and 1.60 for predicting no change"}}, "known_limit": "Against 12 measured cases on GaN and SiC, ten of this method's conduction edges were within about 0.8 eV, as often high as low. MgO's was about 3 eV too low, and that of an oxide of Al and Ti 1.5 eV too high. So a change in the barrier for electrons between insulators was no better than predicting none.", "caveats": ["By our own rule, a cell is partly crystallised if its cations' strongest Bragg peak is over half a perfect crystal's. Glassy ones have 0.15 to 0.4 of it, and some lie between.", "The hybrid's gaps of these glasses can miss those of real films by about 2 eV either way. Silica's is 9.9 eV against a measured 8.9 (Afanas'ev and Stesmans, 2000), and MgO's barriers on GaN are 2.3 eV for holes and 0.1 for electrons, against a measured 1.2 and 2.8 (Supardan and colleagues, 2019)."], "against_photoemission": "This very pair wasn't compared. In the check's HfO₂ on 4H-SiC, the insulator's conduction edge over the channel's valence edge is 0.23 eV above one group's measured value, and the barrier for holes is 0.57 eV above one group's measured value. Nitrogen moves the valence edge, and this design may miss by another amount.", "quench_ps": 13.8, "partly_crystallised": false, "strongest_bragg_peak_of_the_cations": 0.251, "barriers_ev": {"electrons": 0.208, "holes": 1.135}, "r2scan_gap_at_one_k_point_ev": 1.144, "largest_force_left_ev_angstrom": 0.077, "structure_from_learned_potential": {"lattice_angstrom": [[9.228, 5.328, 0.0], [-9.228, 5.328, 0.0], [0.0, 0.0, 43.737]], "sites_fractional": [["Si", 0.9985, 0.5065, 0.6248], ["Si", 0.1686, 0.8327, 0.6264], ["Si", 0.9988, 0.9959, 0.6297], ["Si", 0.1649, 0.3318, 0.6261], ["Si", 0.3328, 0.6635, 0.6278], ["Si", 0.3327, 0.1673, 0.6261], ["Si", 0.4979, 0.4958, 0.6276], ["Si", 0.6641, 0.8341, 0.627], ["Si", 0.4991, 0.0005, 0.6262], ["Si", 0.6636, 0.331, 0.6263], ["Si", 0.8283, 0.6657, 0.6257], ["Si", 0.8336, 0.1675, 0.6274], ["C", 0.1683, 0.6681, 0.6119], ["C", 0.3322, 0.0005, 0.6123], ["C", 0.1628, 0.1632, 0.6131], ["C", 0.3325, 0.4969, 0.6124], ["C", 0.4991, 0.8329, 0.6123], ["C", 0.4983, 0.332, 0.6116], ["C", 0.6631, 0.6667, 0.6128], ["C", 0.8337, 0.9989, 0.6136], ["C", 0.6671, 0.1662, 0.6123], ["C", 0.8292, 0.5004, 0.6119], ["C", 0.9989, 0.8315, 0.613], ["C", 0.9993, 0.3361, 0.6125], ["Si", 0.1674, 0.6671, 0.5689], ["Si", 0.3331, 0.0, 0.569], ["Si", 0.1656, 0.1657, 0.5694], ["Si", 0.3333, 0.4994, 0.5693], ["Si", 0.5001, 0.8332, 0.5692], ["Si", 0.4994, 0.3331, 0.5689], ["Si", 0.6657, 0.6668, 0.5692], ["Si", 0.8335, 0.9997, 0.5697], ["Si", 0.6668, 0.1664, 0.5692], ["Si", 0.8324, 0.5001, 0.5687], ["Si", 0.9998, 0.8333, 0.5694], ["Si", 0.9999, 0.3338, 0.5691], ["C", 0.1667, 0.5, 0.5547], ["C", 0.3333, 0.8333, 0.5547], ["C", 0.1667, 1.0, 0.5547], ["C", 0.3333, 0.3333, 0.5547], ["C", 0.5, 0.6667, 0.5547], ["C", 0.5, 0.1667, 0.5547], ["C", 0.6667, 0.5, 0.5547], ["C", 0.8333, 0.8333, 0.5547], ["C", 0.6667, 1.0, 0.5547], ["C", 0.8333, 0.3333, 0.5547], ["C", 0.0, 0.6667, 0.5547], ["C", 0.0, 0.1667, 0.5547], ["Si", 0.1667, 0.5, 0.5114], ["Si", 0.3333, 0.8333, 0.5114], ["Si", 0.1667, 1.0, 0.5114], ["Si", 0.3333, 0.3333, 0.5114], ["Si", 0.5, 0.6667, 0.5114], ["Si", 0.5, 0.1667, 0.5114], ["Si", 0.6667, 0.5, 0.5114], ["Si", 0.8333, 0.8333, 0.5114], ["Si", 0.6667, 1.0, 0.5114], ["Si", 0.8333, 0.3333, 0.5114], ["Si", 0.0, 0.6667, 0.5114], ["Si", 0.0, 0.1667, 0.5114], ["C", 0.1667, 0.6667, 0.497], ["C", 0.3333, 0.0, 0.497], ["C", 0.1667, 0.1667, 0.497], ["C", 0.3333, 0.5, 0.497], ["C", 0.5, 0.8333, 0.497], ["C", 0.5, 0.3333, 0.497], ["C", 0.6667, 0.6667, 0.497], ["C", 0.8333, 0.0, 0.497], ["C", 0.6667, 0.1667, 0.497], ["C", 0.8333, 0.5, 0.497], ["C", 0.0, 0.8333, 0.497], ["C", 0.0, 0.3333, 0.497], ["Si", 0.1667, 0.6667, 0.4539], ["Si", 0.3333, 0.0, 0.4539], ["Si", 0.1667, 0.1667, 0.4539], ["Si", 0.3333, 0.5, 0.4539], ["Si", 0.5, 0.8333, 0.4539], ["Si", 0.5, 0.3333, 0.4539], ["Si", 0.6667, 0.6667, 0.4539], ["Si", 0.8333, 0.0, 0.4539], ["Si", 0.6667, 0.1667, 0.4539], ["Si", 0.8333, 0.5, 0.4539], ["Si", 0.0, 0.8333, 0.4539], ["Si", 0.0, 0.3333, 0.4539], ["C", 1.0, 0.5, 0.4396], ["C", 0.1667, 0.8333, 0.4396], ["C", 0.0, 0.0, 0.4396], ["C", 0.1667, 0.3333, 0.4396], ["C", 0.3333, 0.6667, 0.4396], ["C", 0.3333, 0.1667, 0.4396], ["C", 0.5, 0.5, 0.4396], ["C", 0.6667, 0.8333, 0.4396], ["C", 0.5, 1.0, 0.4396], ["C", 0.6667, 0.3333, 0.4396], ["C", 0.8333, 0.6667, 0.4396], ["C", 0.8333, 0.1667, 0.4396], ["Si", 1.0, 0.5, 0.3963], ["Si", 0.1667, 0.8333, 0.3963], ["Si", 0.0, 0.0, 0.3963], ["Si", 0.1667, 0.3333, 0.3963], ["Si", 0.3333, 0.6667, 0.3963], ["Si", 0.3333, 0.1667, 0.3963], ["Si", 0.5, 0.5, 0.3963], ["Si", 0.6667, 0.8333, 0.3963], ["Si", 0.5, 1.0, 0.3963], ["Si", 0.6667, 0.3333, 0.3963], ["Si", 0.8333, 0.6667, 0.3963], ["Si", 0.8333, 0.1667, 0.3963], ["C", 0.1667, 0.6667, 0.3819], ["C", 0.3333, 0.0, 0.3819], ["C", 0.1667, 0.1667, 0.3819], ["C", 0.3333, 0.5, 0.3819], ["C", 0.5, 0.8333, 0.3819], ["C", 0.5, 0.3333, 0.3819], ["C", 0.6667, 0.6667, 0.3819], ["C", 0.8333, 0.0, 0.3819], ["C", 0.6667, 0.1667, 0.3819], ["C", 0.8333, 0.5, 0.3819], ["C", 0.0, 0.8333, 0.3819], ["C", 0.0, 0.3333, 0.3819], ["H", 0.1667, 0.6667, 0.3574], ["H", 0.3333, 0.0, 0.3574], ["H", 0.1667, 0.1667, 0.3574], ["H", 0.3333, 0.5, 0.3574], ["H", 0.5, 0.8333, 0.3574], ["H", 0.5, 0.3333, 0.3574], ["H", 0.6667, 0.6667, 0.3574], ["H", 0.8333, 0.0, 0.3574], ["H", 0.6667, 0.1667, 0.3574], ["H", 0.8333, 0.5, 0.3574], ["H", 0.0, 0.8333, 0.3574], ["H", 0.0, 0.3333, 0.3574], ["Si", 0.9982, 0.5005, 0.9991], ["Si", 0.1639, 0.8357, 0.0001], ["Si", 0.0011, 0.0047, 0.9989], ["Si", 0.166, 0.3344, 0.9987], ["Si", 0.3263, 0.6652, 0.9972], ["Si", 0.3341, 0.1711, 0.999], ["Si", 0.503, 0.5023, 0.9979], ["Si", 0.6685, 0.8329, 0.999], ["Si", 0.4984, 0.9972, 0.0016], ["Si", 0.6663, 0.3339, 0.0], ["Si", 0.8355, 0.6688, 0.0002], ["Si", 0.8284, 0.1657, 0.9994], ["C", 0.1657, 0.6689, 0.0143], ["C", 0.3322, 0.0024, 0.0143], ["C", 0.1678, 0.1705, 0.0141], ["C", 0.3324, 0.5012, 0.0126], ["C", 0.4976, 0.8283, 0.0137], ["C", 0.5003, 0.3356, 0.0143], ["C", 0.667, 0.667, 0.0145], ["C", 0.8316, 0.0015, 0.0141], ["C", 0.6651, 0.1664, 0.0151], ["C", 0.8329, 0.5003, 0.0148], ["C", 0.0002, 0.837, 0.0147], ["C", 0.9985, 0.3312, 0.0135], ["Si", 0.1663, 0.6666, 0.0572], ["Si", 0.3328, 0.0006, 0.0573], ["Si", 0.167, 0.1677, 0.0571], ["Si", 0.3333, 0.5004, 0.0565], ["Si", 0.4993, 0.8315, 0.057], ["Si", 0.5, 0.334, 0.0571], ["Si", 0.6664, 0.6665, 0.0571], ["Si", 0.8328, 0.0002, 0.0571], ["Si", 0.6667, 0.1667, 0.0577], ["Si", 0.8337, 0.5002, 0.0574], ["Si", 0.0001, 0.8341, 0.0574], ["Si", 0.9999, 0.3332, 0.057], ["C", 0.1667, 0.5, 0.0718], ["C", 0.3333, 0.8333, 0.0718], ["C", 0.1667, 1.0, 0.0718], ["C", 0.3333, 0.3333, 0.0718], ["C", 0.5, 0.6667, 0.0718], ["C", 0.5, 0.1667, 0.0718], ["C", 0.6667, 0.5, 0.0718], ["C", 0.8333, 0.8333, 0.0718], ["C", 0.6667, 1.0, 0.0718], ["C", 0.8333, 0.3333, 0.0718], ["C", 0.0, 0.6667, 0.0718], ["C", 0.0, 0.1667, 0.0718], ["Si", 0.1667, 0.5, 0.1151], ["Si", 0.3333, 0.8333, 0.1151], ["Si", 0.1667, 1.0, 0.1151], ["Si", 0.3333, 0.3333, 0.1151], ["Si", 0.5, 0.6667, 0.1151], ["Si", 0.5, 0.1667, 0.1151], ["Si", 0.6667, 0.5, 0.1151], ["Si", 0.8333, 0.8333, 0.1151], ["Si", 0.6667, 1.0, 0.1151], ["Si", 0.8333, 0.3333, 0.1151], ["Si", 0.0, 0.6667, 0.1151], ["Si", 0.0, 0.1667, 0.1151], ["C", 0.1667, 0.6667, 0.1296], ["C", 0.3333, 0.0, 0.1296], ["C", 0.1667, 0.1667, 0.1296], ["C", 0.3333, 0.5, 0.1296], ["C", 0.5, 0.8333, 0.1296], ["C", 0.5, 0.3333, 0.1296], ["C", 0.6667, 0.6667, 0.1296], ["C", 0.8333, 0.0, 0.1296], ["C", 0.6667, 0.1667, 0.1296], ["C", 0.8333, 0.5, 0.1296], ["C", 0.0, 0.8333, 0.1296], ["C", 0.0, 0.3333, 0.1296], ["Si", 0.1667, 0.6667, 0.1727], ["Si", 0.3333, 0.0, 0.1727], ["Si", 0.1667, 0.1667, 0.1727], ["Si", 0.3333, 0.5, 0.1727], ["Si", 0.5, 0.8333, 0.1727], ["Si", 0.5, 0.3333, 0.1727], ["Si", 0.6667, 0.6667, 0.1727], ["Si", 0.8333, 0.0, 0.1727], ["Si", 0.6667, 0.1667, 0.1727], ["Si", 0.8333, 0.5, 0.1727], ["Si", 0.0, 0.8333, 0.1727], ["Si", 0.0, 0.3333, 0.1727], ["C", 1.0, 0.5, 0.187], ["C", 0.1667, 0.8333, 0.187], ["C", 0.0, 0.0, 0.187], ["C", 0.1667, 0.3333, 0.187], ["C", 0.3333, 0.6667, 0.187], ["C", 0.3333, 0.1667, 0.187], ["C", 0.5, 0.5, 0.187], ["C", 0.6667, 0.8333, 0.187], ["C", 0.5, 1.0, 0.187], ["C", 0.6667, 0.3333, 0.187], ["C", 0.8333, 0.6667, 0.187], ["C", 0.8333, 0.1667, 0.187], ["Si", 1.0, 0.5, 0.2303], ["Si", 0.1667, 0.8333, 0.2303], ["Si", 0.0, 0.0, 0.2303], ["Si", 0.1667, 0.3333, 0.2303], ["Si", 0.3333, 0.6667, 0.2303], ["Si", 0.3333, 0.1667, 0.2303], ["Si", 0.5, 0.5, 0.2303], ["Si", 0.6667, 0.8333, 0.2303], ["Si", 0.5, 1.0, 0.2303], ["Si", 0.6667, 0.3333, 0.2303], ["Si", 0.8333, 0.6667, 0.2303], ["Si", 0.8333, 0.1667, 0.2303], ["C", 0.1667, 0.6667, 0.2447], ["C", 0.3333, 0.0, 0.2447], ["C", 0.1667, 0.1667, 0.2447], ["C", 0.3333, 0.5, 0.2447], ["C", 0.5, 0.8333, 0.2447], ["C", 0.5, 0.3333, 0.2447], ["C", 0.6667, 0.6667, 0.2447], ["C", 0.8333, 0.0, 0.2447], ["C", 0.6667, 0.1667, 0.2447], ["C", 0.8333, 0.5, 0.2447], ["C", 0.0, 0.8333, 0.2447], ["C", 0.0, 0.3333, 0.2447], ["H", 0.1667, 0.6667, 0.2692], ["H", 0.3333, 0.0, 0.2692], ["H", 0.1667, 0.1667, 0.2692], ["H", 0.3333, 0.5, 0.2692], ["H", 0.5, 0.8333, 0.2692], ["H", 0.5, 0.3333, 0.2692], ["H", 0.6667, 0.6667, 0.2692], ["H", 0.8333, 0.0, 0.2692], ["H", 0.6667, 0.1667, 0.2692], ["H", 0.8333, 0.5, 0.2692], ["H", 0.0, 0.8333, 0.2692], ["H", 0.0, 0.3333, 0.2692], ["Hf", 0.8718, 0.814, 0.8242], ["O", 0.8209, 0.6706, 0.6649], ["O", 0.3694, 0.5086, 0.8997], ["O", 0.165, 0.8274, 0.6645], ["O", 0.4091, 0.1849, 0.8332], ["Hf", 0.5161, 0.3087, 0.6959], ["Hf", 0.5692, 0.6706, 0.8735], ["O", 0.1699, 0.8387, 0.9626], ["O", 0.7869, 0.5313, 0.7893], ["O", 0.2173, 0.3683, 0.8377], ["N", 0.9037, 0.514, 0.9112], ["O", 0.0663, 0.3732, 0.9049], ["Hf", 0.6344, 0.1568, 0.9375], ["O", 0.2442, 0.1857, 0.8959], ["O", 0.223, 0.4126, 0.7744], ["Mg", 0.4042, 0.8622, 0.8728], ["Hf", 0.3947, 0.5113, 0.8105], ["O", 0.8921, 0.3327, 0.7247], ["O", 0.2616, 0.8556, 0.8382], ["O", 0.492, 0.6729, 0.7204], ["O", 0.0094, 0.8368, 0.903], ["O", 0.3255, 0.8051, 0.7284], ["Mg", 0.5019, 0.6846, 0.9377], ["Mg", 0.3259, 0.4812, 0.6879], ["N", 0.9117, 0.1374, 0.7855], ["Hf", 0.0015, 0.7718, 0.6914], ["O", 0.0959, 0.9262, 0.7256], ["O", 0.9695, 0.6337, 0.7259], ["O", 0.7243, 0.3133, 0.8389], ["N", 0.3375, 0.6604, 0.666], ["O", 0.6403, 0.2698, 0.7253], ["Hf", 0.3295, 0.8604, 0.9368], ["Hf", 0.7302, 0.1469, 0.8136], ["Hf", 0.8321, 0.0197, 0.6957], ["O", 0.1702, 0.4653, 0.7186], ["Hf", 0.0407, 0.1799, 0.8235], ["O", 0.4674, 0.3965, 0.7847], ["Hf", 0.2175, 0.5057, 0.87], ["N", 0.3822, 0.6641, 0.8429], ["N", 0.8482, 0.1742, 0.6664], ["Hf", 0.35, 0.3423, 0.9334], ["N", 0.4127, 0.0178, 0.9026], ["Hf", 0.4113, 0.8291, 0.8089], ["N", 0.5492, 0.8275, 0.8985], ["N", 0.6397, 0.9824, 0.7224], ["Hf", 0.4141, 0.1796, 0.8804], ["N", 0.8386, 0.6709, 0.9618], ["O", 0.9562, 0.4373, 0.7781], ["Hf", 0.6482, 0.6499, 0.6938], ["Hf", 0.9822, 0.9729, 0.76], ["Hf", 0.8037, 0.4502, 0.7458], ["N", 0.4977, 0.9862, 0.9631], ["Hf", 0.7312, 0.998, 0.8775], ["O", 0.5969, 0.9711, 0.7823], ["Hf", 0.0939, 0.5175, 0.9368], ["O", 0.1614, 0.3398, 0.9594], ["O", 0.3322, 0.3243, 0.714], ["N", 0.6705, 0.3329, 0.9614], ["O", 0.3346, 0.1738, 0.6641], ["N", 0.5043, 0.5023, 0.9588], ["Hf", 0.6367, 0.8343, 0.7547], ["O", 0.2054, 0.6832, 0.9004], ["Hf", 0.5257, 0.0792, 0.7471], ["Mg", 0.3134, 0.2895, 0.7576], ["Hf", 0.0153, 0.2996, 0.7552], ["O", 0.6651, 0.8376, 0.6666], ["Hf", 0.0018, 0.6082, 0.807], ["O", 0.9908, 0.5182, 0.6625], ["Mg", 0.1775, 0.8279, 0.7536], ["O", 0.2054, 0.683, 0.7838], ["O", 0.8202, 0.1725, 0.9612], ["N", 0.0423, 0.8224, 0.7896], ["Hf", 0.4568, 0.8366, 0.691], ["O", 0.1731, 0.1204, 0.781], ["N", 0.3047, 0.6605, 0.9571], ["O", 0.3555, 0.9735, 0.7803], ["O", 0.159, 0.33, 0.6643], ["O", 0.5669, 0.9879, 0.8399], ["N", 0.0546, 0.0043, 0.8386], ["O", 0.3322, 0.1875, 0.9619], ["O", 0.6376, 0.2354, 0.7819], ["Mg", 0.0599, 0.0216, 0.8853], ["N", 0.0007, 0.9835, 0.6699], ["Hf", 0.8601, 0.8432, 0.9364], ["O", 0.4914, 0.9954, 0.6634], ["Hf", 0.0012, 0.3674, 0.6855], ["O", 0.7935, 0.8411, 0.7827], ["N", 0.9958, 0.0126, 0.961], ["Hf", 0.7163, 0.5056, 0.9333], ["O", 0.6634, 0.5089, 0.7208], ["O", 0.5281, 0.3448, 0.9076], ["N", 0.5063, 0.4918, 0.6669], ["O", 0.6763, 0.8271, 0.9614], ["N", 0.882, 0.1766, 0.8469], ["Hf", 0.0167, 0.6758, 0.8829], ["Hf", 0.224, 0.998, 0.8129], ["O", 0.8943, 0.021, 0.9047], ["Mg", 0.9795, 0.1714, 0.9375], ["N", 0.7314, 0.8351, 0.8502], ["Hf", 0.6048, 0.3738, 0.8134], ["O", 0.9036, 0.6607, 0.8436], ["O", 0.7992, 0.8329, 0.7234], ["N", 0.4607, 0.6887, 0.7813], ["O", 0.3747, 0.1121, 0.7218], ["N", 0.0178, 0.1385, 0.7248], ["O", 0.5523, 0.5117, 0.8381], ["Hf", 0.1809, 0.1156, 0.699], ["O", 0.6909, 0.6581, 0.9074], ["Hf", 0.2932, 0.6167, 0.7499], ["Mg", 0.87, 0.342, 0.8737], ["O", 0.6534, 0.3267, 0.6631], ["O", 0.7343, 0.1762, 0.8984], ["O", 0.0485, 0.5296, 0.8491]]}, "structure_after_r2scan": {"lattice_angstrom": [[9.228, 5.328, 0.0], [-9.228, 5.328, 0.0], [0.0, 0.0, 43.737]], "sites_fractional": [["Si", 0.9992, 0.5057, 0.6247], ["Si", 0.1691, 0.8318, 0.6262], ["Si", 0.0009, 0.9955, 0.6295], ["Si", 0.1668, 0.3315, 0.6259], ["Si", 0.3335, 0.6628, 0.6278], ["Si", 0.3349, 0.1667, 0.6261], ["Si", 0.5001, 0.4952, 0.6274], ["Si", 0.6656, 0.8337, 0.6267], ["Si", 0.5, 0.0001, 0.6262], ["Si", 0.665, 0.3302, 0.626], ["Si", 0.8305, 0.6655, 0.6254], ["Si", 0.835, 0.167, 0.6275], ["C", 0.169, 0.6672, 0.6118], ["C", 0.3332, 0.9997, 0.6123], ["C", 0.1652, 0.1634, 0.6131], ["C", 0.3341, 0.4969, 0.6124], ["C", 0.5, 0.8325, 0.6124], ["C", 0.4999, 0.3313, 0.6115], ["C", 0.665, 0.6666, 0.6127], ["C", 0.835, 0.9986, 0.6135], ["C", 0.668, 0.1654, 0.6123], ["C", 0.8303, 0.4997, 0.6118], ["C", 0.0003, 0.831, 0.6128], ["C", 0.0007, 0.3358, 0.6124], ["Si", 0.1675, 0.6669, 0.5689], ["Si", 0.3332, 0.9999, 0.569], ["Si", 0.1661, 0.1657, 0.5694], ["Si", 0.3336, 0.4994, 0.5693], ["Si", 0.5001, 0.8331, 0.5692], ["Si", 0.4995, 0.3329, 0.5689], ["Si", 0.666, 0.6666, 0.5691], ["Si", 0.8337, 0.9996, 0.5697], ["Si", 0.6669, 0.1661, 0.5692], ["Si", 0.8325, 0.5, 0.5687], ["Si", 0.0, 0.8332, 0.5693], ["Si", 0.0001, 0.3339, 0.5691], ["C", 0.1667, 0.5, 0.5547], ["C", 0.3333, 0.8333, 0.5547], ["C", 0.1667, 1.0, 0.5547], ["C", 0.3333, 0.3333, 0.5547], ["C", 0.5, 0.6667, 0.5547], ["C", 0.5, 0.1667, 0.5547], ["C", 0.6667, 0.5, 0.5547], ["C", 0.8333, 0.8333, 0.5547], ["C", 0.6667, 1.0, 0.5547], ["C", 0.8333, 0.3333, 0.5547], ["C", 0.0, 0.6667, 0.5547], ["C", 0.0, 0.1667, 0.5547], ["Si", 0.1667, 0.5, 0.5114], ["Si", 0.3333, 0.8333, 0.5114], ["Si", 0.1667, 1.0, 0.5114], ["Si", 0.3333, 0.3333, 0.5114], ["Si", 0.5, 0.6667, 0.5114], ["Si", 0.5, 0.1667, 0.5114], ["Si", 0.6667, 0.5, 0.5114], ["Si", 0.8333, 0.8333, 0.5114], ["Si", 0.6667, 1.0, 0.5114], ["Si", 0.8333, 0.3333, 0.5114], ["Si", 0.0, 0.6667, 0.5114], ["Si", 0.0, 0.1667, 0.5114], ["C", 0.1667, 0.6667, 0.497], ["C", 0.3333, 0.0, 0.497], ["C", 0.1667, 0.1667, 0.497], ["C", 0.3333, 0.5, 0.497], ["C", 0.5, 0.8333, 0.497], ["C", 0.5, 0.3333, 0.497], ["C", 0.6667, 0.6667, 0.497], ["C", 0.8333, 0.0, 0.497], ["C", 0.6667, 0.1667, 0.497], ["C", 0.8333, 0.5, 0.497], ["C", 0.0, 0.8333, 0.497], ["C", 0.0, 0.3333, 0.497], ["Si", 0.1667, 0.6667, 0.4539], ["Si", 0.3333, 0.0, 0.4539], ["Si", 0.1667, 0.1667, 0.4539], ["Si", 0.3333, 0.5, 0.4539], ["Si", 0.5, 0.8333, 0.4539], ["Si", 0.5, 0.3333, 0.4539], ["Si", 0.6667, 0.6667, 0.4539], ["Si", 0.8333, 0.0, 0.4539], ["Si", 0.6667, 0.1667, 0.4539], ["Si", 0.8333, 0.5, 0.4539], ["Si", 0.0, 0.8333, 0.4539], ["Si", 0.0, 0.3333, 0.4539], ["C", 1.0, 0.5, 0.4396], ["C", 0.1667, 0.8333, 0.4396], ["C", 0.0, 0.0, 0.4396], ["C", 0.1667, 0.3333, 0.4396], ["C", 0.3333, 0.6667, 0.4396], ["C", 0.3333, 0.1667, 0.4396], ["C", 0.5, 0.5, 0.4396], ["C", 0.6667, 0.8333, 0.4396], ["C", 0.5, 1.0, 0.4396], ["C", 0.6667, 0.3333, 0.4396], ["C", 0.8333, 0.6667, 0.4396], ["C", 0.8333, 0.1667, 0.4396], ["Si", 1.0, 0.5, 0.3963], ["Si", 0.1667, 0.8333, 0.3963], ["Si", 0.0, 0.0, 0.3963], ["Si", 0.1667, 0.3333, 0.3963], ["Si", 0.3333, 0.6667, 0.3963], ["Si", 0.3333, 0.1667, 0.3963], ["Si", 0.5, 0.5, 0.3963], ["Si", 0.6667, 0.8333, 0.3963], ["Si", 0.5, 1.0, 0.3963], ["Si", 0.6667, 0.3333, 0.3963], ["Si", 0.8333, 0.6667, 0.3963], ["Si", 0.8333, 0.1667, 0.3963], ["C", 0.1667, 0.6667, 0.3819], ["C", 0.3333, 0.0, 0.3819], ["C", 0.1667, 0.1667, 0.3819], ["C", 0.3333, 0.5, 0.3819], ["C", 0.5, 0.8333, 0.3819], ["C", 0.5, 0.3333, 0.3819], ["C", 0.6667, 0.6667, 0.3819], ["C", 0.8333, 0.0, 0.3819], ["C", 0.6667, 0.1667, 0.3819], ["C", 0.8333, 0.5, 0.3819], ["C", 0.0, 0.8333, 0.3819], ["C", 0.0, 0.3333, 0.3819], ["H", 0.1667, 0.6667, 0.3574], ["H", 0.3333, 0.0, 0.3574], ["H", 0.1667, 0.1667, 0.3574], ["H", 0.3333, 0.5, 0.3574], ["H", 0.5, 0.8333, 0.3574], ["H", 0.5, 0.3333, 0.3574], ["H", 0.6667, 0.6667, 0.3574], ["H", 0.8333, 0.0, 0.3574], ["H", 0.6667, 0.1667, 0.3574], ["H", 0.8333, 0.5, 0.3574], ["H", 0.0, 0.8333, 0.3574], ["H", 0.0, 0.3333, 0.3574], ["Si", 0.9972, 0.5016, 0.0087], ["Si", 0.1651, 0.8385, 0.0003], ["Si", 0.0013, 0.0035, 0.9989], ["Si", 0.1693, 0.3353, 0.9981], ["Si", 0.3305, 0.6646, 0.9972], ["Si", 0.3343, 0.1705, 0.9993], ["Si", 0.5045, 0.501, 0.9977], ["Si", 0.6699, 0.8323, 0.9989], ["Si", 0.4992, 0.9973, 0.0011], ["Si", 0.6655, 0.3307, 0.0], ["Si", 0.8365, 0.6706, 0.0002], ["Si", 0.8267, 0.1632, 0.999], ["C", 0.1666, 0.6689, 0.014], ["C", 0.3332, 0.0023, 0.0143], ["C", 0.1676, 0.1705, 0.0139], ["C", 0.3338, 0.5007, 0.0126], ["C", 0.4989, 0.8288, 0.0134], ["C", 0.5013, 0.3346, 0.0142], ["C", 0.6678, 0.6667, 0.0144], ["C", 0.8325, 0.0015, 0.014], ["C", 0.6659, 0.1655, 0.015], ["C", 0.8308, 0.5001, 0.0154], ["C", 0.0011, 0.8368, 0.0149], ["C", 0.9992, 0.3327, 0.0126], ["Si", 0.1673, 0.6677, 0.0583], ["Si", 0.3331, 0.0012, 0.0573], ["Si", 0.1674, 0.1677, 0.057], ["Si", 0.3344, 0.5001, 0.0564], ["Si", 0.5001, 0.8315, 0.0568], ["Si", 0.4999, 0.3334, 0.057], ["Si", 0.6666, 0.6668, 0.0571], ["Si", 0.8322, 0.9996, 0.057], ["Si", 0.6659, 0.1656, 0.0576], ["Si", 0.832, 0.5002, 0.0587], ["Si", 0.0002, 0.8347, 0.0574], ["Si", 0.9998, 0.3323, 0.058], ["C", 0.1667, 0.5, 0.0718], ["C", 0.3333, 0.8333, 0.0718], ["C", 0.1667, 1.0, 0.0718], ["C", 0.3333, 0.3333, 0.0718], ["C", 0.5, 0.6667, 0.0718], ["C", 0.5, 0.1667, 0.0718], ["C", 0.6667, 0.5, 0.0718], ["C", 0.8333, 0.8333, 0.0718], ["C", 0.6667, 1.0, 0.0718], ["C", 0.8333, 0.3333, 0.0718], ["C", 0.0, 0.6667, 0.0718], ["C", 0.0, 0.1667, 0.0718], ["Si", 0.1667, 0.5, 0.1151], ["Si", 0.3333, 0.8333, 0.1151], ["Si", 0.1667, 1.0, 0.1151], ["Si", 0.3333, 0.3333, 0.1151], ["Si", 0.5, 0.6667, 0.1151], ["Si", 0.5, 0.1667, 0.1151], ["Si", 0.6667, 0.5, 0.1151], ["Si", 0.8333, 0.8333, 0.1151], ["Si", 0.6667, 1.0, 0.1151], ["Si", 0.8333, 0.3333, 0.1151], ["Si", 0.0, 0.6667, 0.1151], ["Si", 0.0, 0.1667, 0.1151], ["C", 0.1667, 0.6667, 0.1296], ["C", 0.3333, 0.0, 0.1296], ["C", 0.1667, 0.1667, 0.1296], ["C", 0.3333, 0.5, 0.1296], ["C", 0.5, 0.8333, 0.1296], ["C", 0.5, 0.3333, 0.1296], ["C", 0.6667, 0.6667, 0.1296], ["C", 0.8333, 0.0, 0.1296], ["C", 0.6667, 0.1667, 0.1296], ["C", 0.8333, 0.5, 0.1296], ["C", 0.0, 0.8333, 0.1296], ["C", 0.0, 0.3333, 0.1296], ["Si", 0.1667, 0.6667, 0.1727], ["Si", 0.3333, 0.0, 0.1727], ["Si", 0.1667, 0.1667, 0.1727], ["Si", 0.3333, 0.5, 0.1727], ["Si", 0.5, 0.8333, 0.1727], ["Si", 0.5, 0.3333, 0.1727], ["Si", 0.6667, 0.6667, 0.1727], ["Si", 0.8333, 0.0, 0.1727], ["Si", 0.6667, 0.1667, 0.1727], ["Si", 0.8333, 0.5, 0.1727], ["Si", 0.0, 0.8333, 0.1727], ["Si", 0.0, 0.3333, 0.1727], ["C", 1.0, 0.5, 0.187], ["C", 0.1667, 0.8333, 0.187], ["C", 0.0, 0.0, 0.187], ["C", 0.1667, 0.3333, 0.187], ["C", 0.3333, 0.6667, 0.187], ["C", 0.3333, 0.1667, 0.187], ["C", 0.5, 0.5, 0.187], ["C", 0.6667, 0.8333, 0.187], ["C", 0.5, 1.0, 0.187], ["C", 0.6667, 0.3333, 0.187], ["C", 0.8333, 0.6667, 0.187], ["C", 0.8333, 0.1667, 0.187], ["Si", 1.0, 0.5, 0.2303], ["Si", 0.1667, 0.8333, 0.2303], ["Si", 0.0, 0.0, 0.2303], ["Si", 0.1667, 0.3333, 0.2303], ["Si", 0.3333, 0.6667, 0.2303], ["Si", 0.3333, 0.1667, 0.2303], ["Si", 0.5, 0.5, 0.2303], ["Si", 0.6667, 0.8333, 0.2303], ["Si", 0.5, 1.0, 0.2303], ["Si", 0.6667, 0.3333, 0.2303], ["Si", 0.8333, 0.6667, 0.2303], ["Si", 0.8333, 0.1667, 0.2303], ["C", 0.1667, 0.6667, 0.2447], ["C", 0.3333, 0.0, 0.2447], ["C", 0.1667, 0.1667, 0.2447], ["C", 0.3333, 0.5, 0.2447], ["C", 0.5, 0.8333, 0.2447], ["C", 0.5, 0.3333, 0.2447], ["C", 0.6667, 0.6667, 0.2447], ["C", 0.8333, 0.0, 0.2447], ["C", 0.6667, 0.1667, 0.2447], ["C", 0.8333, 0.5, 0.2447], ["C", 0.0, 0.8333, 0.2447], ["C", 0.0, 0.3333, 0.2447], ["H", 0.1667, 0.6667, 0.2692], ["H", 0.3333, 0.0, 0.2692], ["H", 0.1667, 0.1667, 0.2692], ["H", 0.3333, 0.5, 0.2692], ["H", 0.5, 0.8333, 0.2692], ["H", 0.5, 0.3333, 0.2692], ["H", 0.6667, 0.6667, 0.2692], ["H", 0.8333, 0.0, 0.2692], ["H", 0.6667, 0.1667, 0.2692], ["H", 0.8333, 0.5, 0.2692], ["H", 0.0, 0.8333, 0.2692], ["H", 0.0, 0.3333, 0.2692], ["Hf", 0.8792, 0.8033, 0.8235], ["O", 0.8252, 0.6714, 0.6644], ["O", 0.377, 0.5027, 0.8995], ["O", 0.1664, 0.827, 0.6643], ["O", 0.4207, 0.1783, 0.8326], ["Hf", 0.5217, 0.3077, 0.6956], ["Hf", 0.5814, 0.6641, 0.8729], ["O", 0.1734, 0.8388, 0.963], ["O", 0.7982, 0.5288, 0.789], ["O", 0.2336, 0.3621, 0.836], ["N", 0.9268, 0.5121, 0.9126], ["O", 0.0779, 0.3627, 0.9019], ["Hf", 0.6361, 0.1565, 0.9361], ["O", 0.2561, 0.1795, 0.8949], ["O", 0.2378, 0.4084, 0.773], ["Mg", 0.4167, 0.8547, 0.8724], ["Hf", 0.4091, 0.5042, 0.8082], ["O", 0.8993, 0.3269, 0.7247], ["O", 0.2693, 0.8461, 0.8384], ["O", 0.4974, 0.6689, 0.7199], ["O", 0.0195, 0.8288, 0.903], ["O", 0.3375, 0.8046, 0.7284], ["Mg", 0.5051, 0.6797, 0.9371], ["Mg", 0.3297, 0.4785, 0.6875], ["N", 0.9245, 0.1309, 0.7848], ["Hf", 0.004, 0.7679, 0.6914], ["O", 0.1053, 0.924, 0.7248], ["O", 0.9767, 0.6293, 0.7257], ["O", 0.7373, 0.3079, 0.8387], ["N", 0.3395, 0.658, 0.6662], ["O", 0.6471, 0.2659, 0.7245], ["Hf", 0.3311, 0.8587, 0.9371], ["Hf", 0.7437, 0.1416, 0.8126], ["Hf", 0.8372, 0.019, 0.6952], ["O", 0.1743, 0.4632, 0.7183], ["Hf", 0.0548, 0.173, 0.8226], ["O", 0.4813, 0.3883, 0.7836], ["Hf", 0.2309, 0.4991, 0.867], ["N", 0.3966, 0.6588, 0.842], ["N", 0.8532, 0.1744, 0.6664], ["Hf", 0.3639, 0.3391, 0.9321], ["N", 0.4204, 0.0105, 0.9018], ["Hf", 0.4236, 0.8234, 0.8083], ["N", 0.5629, 0.8214, 0.898], ["N", 0.6477, 0.9783, 0.7222], ["Hf", 0.4254, 0.1737, 0.8795], ["N", 0.8455, 0.6686, 0.9618], ["O", 0.9656, 0.4313, 0.7779], ["Hf", 0.6529, 0.6468, 0.6934], ["Hf", 0.9919, 0.9698, 0.7596], ["Hf", 0.811, 0.4448, 0.7453], ["N", 0.5001, 0.989, 0.9625], ["Hf", 0.7408, 0.9927, 0.8767], ["O", 0.6082, 0.9668, 0.7818], ["Hf", 0.1104, 0.5073, 0.9328], ["O", 0.158, 0.3411, 0.9589], ["O", 0.3366, 0.323, 0.713], ["N", 0.6799, 0.3325, 0.9616], ["O", 0.3401, 0.1715, 0.6641], ["N", 0.5057, 0.4999, 0.9586], ["Hf", 0.6473, 0.8305, 0.7544], ["O", 0.2175, 0.673, 0.8999], ["Hf", 0.5354, 0.0763, 0.7469], ["Mg", 0.3316, 0.2712, 0.756], ["Hf", 0.0285, 0.2978, 0.7546], ["O", 0.6663, 0.8354, 0.6663], ["Hf", 0.0143, 0.6038, 0.8062], ["O", 0.9922, 0.5174, 0.6625], ["Mg", 0.1868, 0.8229, 0.753], ["O", 0.2165, 0.6774, 0.783], ["O", 0.8228, 0.171, 0.9609], ["N", 0.0525, 0.8148, 0.7892], ["Hf", 0.4648, 0.835, 0.6901], ["O", 0.1826, 0.1142, 0.7813], ["N", 0.3078, 0.66, 0.9574], ["O", 0.3665, 0.9685, 0.7804], ["O", 0.1619, 0.3293, 0.6641], ["O", 0.5807, 0.9827, 0.8396], ["N", 0.0624, 0.9948, 0.8381], ["O", 0.3326, 0.1854, 0.9621], ["O", 0.6517, 0.2324, 0.7813], ["Mg", 0.0691, 0.0141, 0.8847], ["N", 0.0043, 0.9824, 0.6695], ["Hf", 0.8628, 0.8406, 0.9359], ["O", 0.4938, 0.994, 0.6634], ["Hf", 0.0058, 0.3682, 0.6851], ["O", 0.8043, 0.8364, 0.7822], ["N", 0.9963, 0.0072, 0.9609], ["Hf", 0.7351, 0.5041, 0.9329], ["O", 0.672, 0.507, 0.7198], ["O", 0.5423, 0.3313, 0.9087], ["N", 0.5103, 0.4902, 0.6666], ["O", 0.6802, 0.8236, 0.9613], ["N", 0.8955, 0.1708, 0.846], ["Hf", 0.0314, 0.6727, 0.8821], ["Hf", 0.2333, 0.9891, 0.8127], ["O", 0.9043, 0.0157, 0.9042], ["Mg", 0.9806, 0.1646, 0.9372], ["N", 0.7446, 0.8287, 0.8506], ["Hf", 0.6188, 0.3688, 0.8132], ["O", 0.9149, 0.6531, 0.8435], ["O", 0.8072, 0.8287, 0.7224], ["N", 0.4726, 0.6846, 0.7807], ["O", 0.3814, 0.1204, 0.7249], ["N", 0.0233, 0.1336, 0.7243], ["O", 0.5663, 0.5073, 0.8372], ["Hf", 0.1844, 0.1141, 0.6983], ["O", 0.7007, 0.6464, 0.9071], ["Hf", 0.3053, 0.6129, 0.7489], ["Mg", 0.8847, 0.3329, 0.8723], ["O", 0.6575, 0.3257, 0.6629], ["O", 0.7461, 0.1723, 0.8986], ["O", 0.0615, 0.5235, 0.8487]]}, "definitions": "The barrier for holes is the channel's valence edge less the insulator's, and that for electrons is the insulator's conduction edge less the channel's. By our own rule, the glass's valence edge passes over one filled level for every 20 anions, which in oxides usually puts it 0.2 to 0.7 eV under the highest, and with nitrogen can put it further. Its conduction edge passes over up to as many empty levels that are spread over fewer than ten atoms.", "run_times": ["r²SCAN and HSE06 on the channel's crystal (8 atoms): 8 s on 16 vCPUs (Intel Xeon).", "melt, quench and vibrations of the glass with PET-MAD, 6 runs (103 atoms): 2,665 to 5,043 s each on 4 vCPUs (AMD EPYC).", "r²SCAN relaxation of the glass in the DFT code, 6 runs (103 atoms): 160 to 564 s each on 16 vCPUs (AMD EPYC, Intel Xeon).", "levels of the glass in the DFT code, once with HSE06 and twice with dielectric-dependent PBE0, 6 runs (103 atoms): 505 to 885 s each on 16 vCPUs (AMD EPYC, Intel Xeon).", "melt and quench of the insulator on the channel with PET-MAD, 10 runs (281 atoms): 1,084 to 1,860 s each on 16 vCPUs (AMD EPYC).", "r²SCAN relaxation of the stack in the DFT code, 10 runs (377 atoms): 238 to 1,096 s each on 16 vCPUs (Intel Xeon)."]}